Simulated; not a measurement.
{"formula": "ZrCoRhGa", "space_group": "F-43m", "property": "Bader charges", "method": {"name": "r²SCAN, with Bader's analysis of the density", "program": "our DFT code", "known_error": "In our tests on over 100 crystals, our DFT code's and VASP's mean charges of an element differed by 0.01 e in the median, and by about 0.3 e at most, in perchlorates, where our DFT code's match a calculation with all the electrons."}, "notes": ["A Bader charge is not an oxidation state: in a salt it's usually smaller, and in an alloy it also counts how the atoms share the space.", "Our own script averages the atoms' charges, and gives any maximum of the density on a bond between two like atoms of a non-metal or metalloid to those atoms.", "Electrons between the atoms, as in an electride, count as an atom's unless the density has a maximum there.", "The remaining notes are on the crystal's structure and ground state.", "r²SCAN puts the magnetic metals Cr, Fe and Co too low in energy beside many of their compounds, so one that has been made can seem unstable, most of all where that element is among its competing phases.", "r²SCAN can give a metal moments that are too large, or that the real one lacks, and can choose the wrong order."], "structure": {"cell": {"a": 6.198}, "sites": [["Zr", "4a", 0, 0, 0], ["Co", "4c", 0.25, 0.25, 0.25], ["Rh", "4d", 0.75, 0.75, 0.75], ["Ga", "4b", 0.5, 0.5, 0.5]], "relaxed_in": "r²SCAN", "starting_structure": "a calculated one from the Open Quantum Materials Database"}, "values": {"mean_charges_e": {"Zr": 1.59, "Co": -0.39, "Rh": -1.27, "Ga": 0.07}, "mean_basin_volumes_Å3": {"Zr": 12.5, "Co": 13.9, "Rh": 19.2, "Ga": 13.9}}, "ground_state": {"method": "r²SCAN", "program": "our DFT code", "energy_above_hull_meV_per_atom": 10, "magnetic_order": "antiferromagnetic"}, "run_times": {"this_property": ["Our DFT code, r²SCAN single point with Bader charges (8 atoms, 720 k-points, spin-polarised): 56 s on 4 vCPUs (AMD EPYC)."]}}